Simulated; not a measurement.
{"formula": "YGe", "space_group": "Cmcm", "property": "electric field gradients and quadrupole couplings", "method": {"name": "r²SCAN", "program": "dft", "known_error": "In our tests on 74 crystals, 83 quadrupole couplings of various elements lay typically 10% from the measured ones, and within 25% four times in five, though small ones can be far off."}, "notes": ["The gradients are for atoms at rest. Vzz is the tensor's principal value of largest size. A coupling is the size of eQVzz/h, for the isotope's tabulated quadrupole moment Q (Stone, IAEA, INDC(NDS)-0833, 2021)."], "caution": "Some of these results are doubtful; see the notes after them.", "structure": {"cell": {"a": 4.286, "b": 10.728, "c": 3.955}, "sites": [["Y", "4c", 0, 0.1384, 0.25], ["Ge", "4c", 0, 0.4152, 0.25]], "relaxed_in": "r²SCAN", "starting_structure": "a calculated one from the Materials Project"}, "values": {"sites": {"Y": {"Vzz_1e21_V_per_m2": 1.62, "asymmetry": 0.93}, "Ge": {"Vzz_1e21_V_per_m2": -9.94, "asymmetry": 0.1, "Vzz_axis": "along a", "isotope": "73Ge", "quadrupole_coupling_size_MHz": 47.1, "highest_NQR_line_MHz": 7.84}}}, "ground_state": {"method": "r²SCAN", "program": "dft", "energy_above_hull_meV_per_atom": 0, "magnetic_order": "none"}, "notes_on_the_results": {"notes": ["By Löwdin's projections, Ge's p orbital along the axis of Vzz holds 1.16 electrons, and the two across it 0.95 each on average. These counts move charge from anions to cations, so they compare only between sites with like neighbours, and to about 0.03 electron. They can explain a change of tens of percent in a gradient, but no smaller one.", "At Y, a coarser mesh of k-points may change the gradient by up to a quarter, or by 0.04 × 10²¹ V/m² where it is small.", "Where the asymmetry is near 1, Vzz's sign and axis say little."]}, "run_times": {"this_property": ["r²SCAN single point with electric field gradients, 2 runs (4 atoms): 10 s (4,400 k-points) and 14 s (10,976 k-points) on 16 vCPUs (AMD EPYC).", "r²SCAN single point (4 atoms, 2,304 k-points): 16 s on 4 vCPUs (AMD EPYC).", "Together these used 7.5 vCPU-minutes."]}}